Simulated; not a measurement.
{"formula": "La3CS2", "space_group": "C2/c", "property": "band gap", "method": {"name": "HSE06, without phonons or spin–orbit coupling", "program": "dft", "known_error": "In our tests HSE06 closed several narrow gaps, of up to 0.3 eV, and an optical one of 0.75 eV. A zero can also be false where the real crystal has a lower symmetry."}, "notes": ["The calculation keeps the crystal's symmetry, so it could miss a gap that needs orbitals or charges to order, or atoms to pair."], "caution": "The crystal's structure or ground state is in some doubt; see the notes after the results.", "values": {"band_gap_eV": 0.0}, "structure": {"cell": {"a": 13.085, "b": 5.862, "c": 8.012, "beta": 107.78}, "sites": [["La", "4e", 0, 0.0225, 0.25], ["La", "8f", 0.1456, 0.4995, 0.5729], ["C", "4e", 0, 0.4627, 0.25], ["S", "8f", 0.1716, 0.0005, 0.0858]], "relaxed_in": "r²SCAN", "starting_structure": "a calculated one from the Alexandria database"}, "ground_state": {"method": "r²SCAN", "program": "dft", "energy_above_hull_meV_per_atom": 31, "band_gap_eV": 0.0, "magnetic_order": "none"}, "notes_on_the_results": {"notes": ["The remaining notes are on the crystal's structure and ground state.", "Another structure of this formula, one from Alexandria in space group Fddd, lies 23 meV per atom below the crystal."]}, "run_times": {"this_property": ["HSE06 single point with band energies (12 atoms, 50 k-points, bands at 7 k-points): 17 s on 16 vCPUs (AMD EPYC)."]}}